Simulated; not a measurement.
{"formula": "MnRh", "space_group": "Pm-3m", "property": "surface energy and work function", "of": {"face": "(1 0 0)", "terminations": ["Mn, with Rh at 1.52 Å beneath it as cut", "Rh, with Mn at 1.52 Å beneath it as cut"]}, "method": {"name": "r²SCAN on a slab", "program": "dft", "known_error": "In our r²SCAN tests on four faces of Fe and Ni, work functions were 0.25 to 1.0 eV too low, and Fe's mean surface energy matched measurement; other magnets' are untested."}, "notes": ["Those differ slightly, which adds to the error of any difference between the runs, and can by itself fail a check.", "The slab was started in the crystal's magnetic order, and no other was tried at the face.", "The surface stress is rough: in our test on one face of a metal, it went from 0.8 to 1.9 N/m with the mesh and the thickness.", "The moments are sizes, for each element's outermost atoms, however deep those lie. Each is within a sphere whose radius is about 0.4 of its atom's shortest bond, so a change in that bond at the face changes the value by that alone.", "The slab's two sides differ, so its energy and stress are their means, and any pair of numbers is in the order of the terminations.", "The slab is bare and stoichiometric. A learned potential (PET-OMat) chose its cut and starting positions, from which r²SCAN relaxed it, with its middle held. A reconstruction may have been missed, and no other thickness was tried.", "The remaining notes are on the crystal's structure and ground state.", "r²SCAN can give a metal moments that are too large, or that the real one lacks, and can choose the wrong order.", "r²SCAN's large moments on Mn made several metals' volumes over 5% too large in our tests."], "caution": "The crystal's structure or ground state is in some doubt; see the notes after the results.", "values": {"mean_surface_energy_J_per_m2": 2.15, "work_function_eV": [3.52, 4.24], "mean_tensile_surface_stress_averaged_over_directions_N_per_m": 1.8, "outer_atoms_move_out_from_slab_middle_A": [{"Mn": -0.02}, {"Rh": -0.16}], "moment_within_spheres_of_topmost_atoms_μB": [{"Mn": 4.16}, {"Mn": 3.68}], "their_moment_within_spheres_in_the_crystal_μB": [{"Mn": 3.9}, {"Mn": 3.9}]}, "structure": {"cell": {"a": 3.034}, "sites": [["Mn", "1a", 0, 0, 0], ["Rh", "1b", 0.5, 0.5, 0.5]], "relaxed_in": "r²SCAN", "starting_structure": "a measured one from the Crystallography Open Database", "slab": {"atoms": 32, "thickness_A": 12.1, "surface_cell": {"a": 4.29, "b": 8.58, "gamma": 90.0}}}, "ground_state": {"method": "r²SCAN", "program": "dft", "energy_above_hull_meV_per_atom": 0, "magnetic_order": "antiferromagnetic", "kind_of_order_is_decided_in_this_method": false}, "notes_on_the_results": {"notes": ["The cut breaks 43.4 Mn–Rh (2.63 Å), 10.9 Mn–Mn (3.03 to 3.04 Å) and 10.9 Rh–Rh (3.03 Å) bonds per nm², for the two new faces together.", "The remaining notes are on the crystal's structure and ground state.", "The magnetic order is undecided, since the lowest states are too close to rank with confidence."]}, "run_times": {"this_property": ["The learned potential PET-OMat, first guess at the structure, which DFT may not use (8 atoms): 11 s on 4 vCPUs (AMD EPYC).", "The learned potential PET-OMat, screening and relaxations of candidate slabs, 3 runs (at most 96 atoms): from 19 s (1 face) to 40 s (7 faces) on 16 vCPUs (Intel Xeon), summing to 79 s.", "r²SCAN relaxation in a fixed cell, 4 runs (spin-polarised, cell with vacuum): from 27 s (16 atoms, 81 k-points, 4 steps) to 2.1 min (32 atoms, 45 k-points, 4 steps) on 16 vCPUs (AMD EPYC), summing to 5.7 min.", "r²SCAN single point, 6 runs (spin-polarised): from 34 s (8 atoms, 1,690 k-points) to 3.1 min (32 atoms, 91 k-points, cell with vacuum) on 16 vCPUs (AMD EPYC), summing to 11 min.", "r²SCAN single point, 2 runs (spin-polarised, cell with vacuum): 67 s (16 atoms, 169 k-points) and 5.3 min (32 atoms, 104 k-points) on 16 vCPUs (AMD EPYC).", "Together these used 6.5 vCPU-hours.", "These runs were for 4 cuts of its faces together."]}}